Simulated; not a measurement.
{"formula": "NaV2O5", "space_group": "Pmmn", "property": "the electronic and static permittivities, Born charges and optical vibrations at Γ", "method": {"name": "the dielectric response, starting from the crystal as relaxed in PBE+U (U = 2.4 eV on V)", "program": "our DFT code", "as_run": ["Our DFT code calculated the response to a field and the vibrations at Γ by perturbation theory in PBE+U, for the relaxed crystal, in its magnetic order and averaged over that order's domains."], "in_general": "Perturbation theory gives the electronic permittivity and, except in most magnets, the Born charges. Where it can't take the ground state's functional, another stands in. Harmonic vibrations give the ions' part. Against measurements, r²SCAN's electronic permittivity was typically 5% off (HSE06's 2%), at worst 31% high or 66% low, and the top frequency 3%. Across 120 crystals, r²SCAN's static permittivity was typically 4% off below 20, and 21% above. Our DFT code gives the electrons' response and force constants. A repeat uses VASP. Our own scripts take slopes where runs give only forces or Berry phases, impose symmetry and sum rules, find the modes, and apply Gonze and Lee's formulas.", "caveats": ["In our tests r²SCAN's ε∞ was 7% above measurement in GaAs, but 29% in Cu₂O, whose band edge has d states."]}, "notes": ["Our DFT code calculated the response to a field and the vibrations at Γ by perturbation theory in PBE+U, for the relaxed crystal, in its magnetic order and averaged over that order's domains."], "caution": "Some of these results are doubtful; see the notes after them.", "structure": {"origin_choice": 2, "cell": {"a": 3.61, "b": 11.4, "c": 5.099}, "sites": [["Na", "2a", 0.25, 0.25, 0.1248], ["V", "4e", 0.25, 0.6005, 0.403], ["O", "2b", 0.25, 0.75, 0.5336], ["O", "4e", 0.25, 0.0715, 0.4794], ["O", "4e", 0.25, 0.6203, 0.0882]], "relaxed_in": "PBE+U (U = 2.4 eV on V)", "starting_structure": "a measured one from the Crystallography Open Database"}, "values": {"electronic_permittivity": null, "static_permittivity": null, "refractive_index": null, "birefringence": null, "lowest_optical_vibration_at_Γ_in_cm⁻¹": null, "highest_vibration_at_Γ_without_the_longitudinal_shift_in_cm⁻¹": null, "highest_vibration_at_Γ_with_the_longitudinal_shift_in_cm⁻¹": null}, "notes_on_the_results": {"notes": ["This tool's values are printed only as calculated, and are too unsure to count as results. The response to a field didn't converge with the k-points. Our DFT code puts the error of ε∞ at 0.62.", "Electronic permittivity ε∞, with the ions held: 4.59 along a, 18.22 along b and 3.24 along c, with a mean of 8.68. Well below the gap and above the vibrations, the mean gives a refractive index of 2.947, and the birefringence is 2.469. In PBE+U, whose gaps are usually too narrow, the least direct gap is only 0.84 eV, so the index and the figures that follow from it may be too large. In our tests r²SCAN's ε∞ was 7% above measurement in GaAs, but 29% in Cu₂O, whose band edge has d states.", "Born charges in e, as means over directions: Na +0.84 (principal values −0.04, +1.09 and +1.48), V +2.05 (principal values −1.84, +3.67 and +4.31), O1 +3.43 (principal values −1.00, −0.90 and +12.17), O2 −3.30 (principal values −6.19, −3.75 and +0.04), O3 −0.88 (principal values −2.65, −0.66 and +0.66).", "The static permittivity is too unsure to count as a result. A vibration at Γ is imaginary, at 531i cm⁻¹, so in PBE+U the crystal would distort, unless zero-point motion or heat holds it. The ions' response holds only at a minimum. Moving the atoms along the vibration at 531i cm⁻¹ would lower the space group to Pmn2_1. From the electrons and the real vibrations alone, the static permittivity would be 10.0 along a, 29.5 along b and 6.44 along c, with a mean of 15.3.", "Optical vibrations at Γ, without the longitudinal shift, run from 531i to 985 cm⁻¹, and number 45. Other imaginary ones lie at 232i cm⁻¹. The lowest one's kinetic energy is 87% O and 12% V, and the highest one's 74% O and 26% V. With the field that a long polar wave brings, the highest frequency in any direction is 1028 cm⁻¹.", "By site, the lowest vibration's kinetic energy is 67% O1, 16% O2 and 12% V."], "on_the_method": {"caveats": ["This tool's values are printed only as calculated, and are too unsure to count as results.", "In PBE+U, whose gaps are usually too narrow, the least direct gap is only 0.84 eV, so the index and the figures that follow from it may be too large.", "The static permittivity is too unsure to count as a result. A vibration at Γ is imaginary, at 531i cm⁻¹, so in PBE+U the crystal would distort, unless zero-point motion or heat holds it.", "Other imaginary ones lie at 232i cm⁻¹."]}}, "run_times": {"this_calculation": ["Our DFT code, PBE+U DFPT Γ-point phonons, permittivity and Born charges with their ground state (32 atoms, 60 k-points, 144-point k-mesh for the field's response in a reduced basis, spin-polarised): 75 min on 32 vCPUs (AMD EPYC).", "Our DFT code, PBE+U DFPT permittivity and Born charges with their ground state (32 atoms, 256 k-points, 256-point k-mesh for the field's response in a reduced basis, spin-polarised): 45 min on 32 vCPUs (AMD EPYC).", "Together these used 64 vCPU-hours."]}}